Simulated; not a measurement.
{"formula": "BaInAsO", "space_group": "Pmc2_1", "property": "large polarons", "method": {"name": "r²SCAN+rVV10, by Fröhlich's model and Feynman's solution of it, from the band masses, the Born charges and the vibrations at Γ, with the response to a field in r²SCAN", "program": "dft", "known_error": "In our tests on six simple semiconductors and halides, the electrons' coupling lay within 20% of the value that follows from measurements in five (listed by Devreese, arXiv:cond-mat/0004497) and was half of it in CuCl (whose measured phonon we took from memory), and holes, edges of d or f bands and compounds of Pb, Bi or Po weren't tested."}, "notes": ["Spin–orbit coupling is left out. Where an edge is made of the levels of In or As, other than s levels, it can change that carrier's mass severalfold, and the other values change with the mass.", "Masses are in electron masses, at the polar phonons' energy from each band edge, and α is the Fröhlich coupling. The model leaves out short-range forces, which can trap a carrier whatever its α.", "Here k is in the reciprocal vectors of the cell that is given.", "The remaining notes are on the crystal's structure and ground state.", "The gap of an oxide of Zn, Cd, In or tetravalent Sn in r²SCAN+rVV10 is often half the real one."], "caution": "Some of these results are doubtful; see the notes after them.", "structure": {"cell": {"a": 4.425, "b": 7.638, "c": 6.574}, "sites": [["Ba", "2a", 0, 0.237, 0], ["In", "2b", 0.5, 0.3653, 0.4239], ["As", "2a", 0, 0.1992, 0.5032], ["O", "2b", 0.5, 0.3933, 0.0884]], "relaxed_in": "r²SCAN+rVV10", "starting_structure": "a calculated one from the Open Quantum Materials Database"}, "values": {"electron_frohlich_coupling": 0.8, "electron_polaron_binding_meV": 27, "electron_polaron_mass_m_e": 0.27, "hole_frohlich_coupling": 1.31, "hole_polaron_binding_meV": 43, "hole_polaron_mass_m_e": 0.76, "mean_longitudinal_polar_phonon_meV": 33}, "ground_state": {"method": "r²SCAN+rVV10", "program": "dft", "energy_above_hull_meV_per_atom": 83, "magnetic_order": "none"}, "notes_on_the_results": {"notes": ["ε∞ is 6.28 and ε₀ is 11.1, and 1/ε∞ − 1/ε₀, as a mean over directions, is 0.0707. The longitudinal polar modes that screen most lie between 14 and 62 meV. One mean stands for them only roughly.", "Electrons, at Γ: the conductivity mass is 0.23, and α uses ⟨√m⟩² = 0.27. Summed over the polar modes, α is 0.80, and with a mean phonon of 33 meV the length √(ħ/2mω) is 20.6 Å. The polaron is bound by 26.7 meV, and its mass is 0.27. With the band's anisotropy, the coupling is taken to add to the polaron's mass as α = 0.88 would in a round band. By direction and band, the masses run from about 0.12 to 0.59 or more, so one mass stands for them only roughly.", "Holes, at the zone-boundary point k = (0.5, 0, 0): the conductivity mass is 0.53, and α uses ⟨√m⟩² = 0.78. Summed over the polar modes, α is 1.31, and with a mean phonon of 33 meV the length √(ħ/2mω) is 12.3 Å. The polaron is bound by 43.5 meV, and its mass is 0.76. With the band's anisotropy, the coupling is taken to add to the polaron's mass as α = 1.92 would in a round band. By direction and band, the masses run from about 0.21 to 2.9 or more, so one mass stands for them only roughly.", "In this method a strain lowers the structure's energy, so it is mechanically unstable, and these values are for it undistorted.", "With so narrow a calculated gap, ε∞ and a light band's mass can be far off, and the polarons' values with them."]}, "run_times": {"this_property": ["r²SCAN+rVV10 finite-difference Γ-point phonons with their ground state (8 atoms, 108 k-points): 1.7 min on 16 vCPUs (Intel Xeon).", "r²SCAN DFPT permittivity and Born charges with their ground state (8 atoms, 108 k-points, 500-point k-mesh for the density and further k-points of its own for the field's response): 63 s on 16 vCPUs (Intel Xeon).", "r²SCAN+rVV10 single point with band energies, 2 runs (8 atoms, 108 k-points, bands at 56 k-points): 29 to 54 s each on 4 vCPUs (Intel Xeon).", "Together these used 50 vCPU-minutes."]}}